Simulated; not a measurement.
{"formula": "LiVHP2O7", "space_group": "P-1", "property": "relaxed structure and formation energy", "method": {"name": "r²SCAN+U (U = 1 eV on V)", "program": "dft", "known_error": "On oxides and halides with a U in our tests, it missed measured formation enthalpies by 0.03 eV per atom and volumes by 1% on average. Its competing phases and elements may have used any of our builds. Put on one zero, their energies agreed within 0.13 meV per atom in nine of ten, but about one magnetic run in fifty ended in another state."}, "notes": ["The hull is built from a list of measured and predicted phases of these elements, in the same method. Most of those were relaxed by a learned potential and then loosely by DFT, which in a few left the potential's cell as it was.", "The energies of the metals with a U, and of O₂, F₂ and Cl₂, each have a shift that is fitted to measured formation enthalpies.", "A label such as P1 counts that element's sites, in the structure's order.", "The formation energy is relative to bcc Li, V's fitted energy, H₂ molecules, black P (measured enthalpies usually start from red P or else from white P, which lies higher) and O₂'s fitted energy.", "In our tests on oxides, the gap in r²SCAN with a U missed measured ones by 0.5 eV on average, and was about as often too wide as too narrow.", "r²SCAN+U can choose the wrong magnetic order, or give one to a crystal that really has none."], "values": {"formation_energy_eV_per_atom": -2.322, "energy_above_hull_meV_per_atom": 49, "band_gap_eV": 3.03, "gap_is_direct": false, "least_direct_gap_eV": 3.04, "density_g_per_cm3": 3.08, "volume_Å3_per_atom": 10.47, "magnetic_order": "antiferromagnetic", "kind_of_order_is_decided_in_this_method": true, "net_moment_μB_per_formula_unit": 0.0, "dimensions_of_bonding": 3, "is_polar": false, "nearest_neighbours_Å": {"H–O": 1.03, "P–O": 1.49, "Li–O": 1.97, "V–O": 2.1}, "neighbours": {"Li": "5 O at 1.97 to 2.50 Å", "V": "6 O at 2.10 to 2.18 Å [VO₆ octahedron, angles 79 to 103°]", "H": "1 O at 1.03 Å, facing 1 O at 1.53 Å (O–H···O 166°)", "P1 and P2": "4 O at 1.49 to 1.64 Å", "O1": "1 P at 1.52 Å, 2 Li at 2.09 and 2.27 Å and 1 V at 2.18 Å", "O2": "1 H at 1.03 Å, 1 P at 1.56 Å and 1 Li at 2.50 Å", "O3": "2 P at 1.57 and 1.64 Å (135° apart)", "O4": "1 H at 1.53 Å (bonded to another atom), 1 P at 1.54 Å, 1 V at 2.14 Å (P–O–V 128°) and 1 Li at 2.45 Å", "O5": "1 P at 1.51 Å and 2 V at 2.15 and 2.17 Å", "O6": "1 P at 1.49 Å and 1 V at 2.10 Å (P–O–V 134°)", "O7": "1 P at 1.52 Å, 1 Li at 1.97 Å and 1 V at 2.17 Å"}, "shortest_distances_of_other_pairs_Å": {"Li–Li": 2.99, "Li–V": 3.09, "V–V": 3.32}, "lowest_mixture_of_other_formulas": [{"formula": "LiVP2O7", "space_group": "P2_1", "share_of_atoms": 0.917, "formation_energy_eV_per_atom": -2.587, "structure_is_from": "the Materials Project"}, {"formula": "H2", "share_of_atoms": 0.083}], "energy_above_that_mixture_meV_per_atom": 49}, "structure": {"cell": {"a": 6.385, "b": 6.492, "c": 6.543, "alpha": 69.18, "beta": 86.96, "gamma": 82.57}, "sites": [["Li", "2i", 0.0984, 0.2821, 0.1546], ["V", "2i", 0.3495, 0.403, 0.7203], ["H", "2i", 0.1592, 0.8435, 0.5035], ["P", "2i", 0.1542, 0.7218, 0.2379], ["P", "2i", 0.3968, 0.8602, 0.8216], ["O", "2i", 0.021, 0.381, 0.8248], ["O", "2i", 0.072, 0.8805, 0.3649], ["O", "2i", 0.2429, 0.887, 0.0222], ["O", "2i", 0.2706, 0.7324, 0.7234], ["O", "2i", 0.3266, 0.5493, 0.3664], ["O", "2i", 0.4126, 0.0949, 0.678], ["O", "2i", 0.3999, 0.2737, 0.0703]], "relaxed_in": "r²SCAN+U (U = 1 eV on V)", "before_relaxation": {"source": "a calculated one from the Materials Project", "space_group": "P-1", "cell": {"a": 6.542, "b": 6.613, "c": 6.659, "alpha": 68.9, "beta": 89.06, "gamma": 83.59}, "sites": [["Li", "2i", 0.1197, 0.2383, 0.1494], ["V", "2i", 0.3507, 0.402, 0.7176], ["H", "2i", 0.1723, 0.8435, 0.5022], ["P", "2i", 0.1548, 0.7266, 0.2339], ["P", "2i", 0.3903, 0.8613, 0.8201], ["O", "2i", 0.03, 0.3661, 0.8222], ["O", "2i", 0.0946, 0.8946, 0.3507], ["O", "2i", 0.2377, 0.8827, 0.0138], ["O", "2i", 0.2717, 0.7333, 0.715], ["O", "2i", 0.3245, 0.5526, 0.3625], ["O", "2i", 0.402, 0.0948, 0.6776], ["O", "2i", 0.4089, 0.2683, 0.0667]]}}, "notes_on_the_results": {"notes": ["DFT reaches this structure both by itself and after a learned potential has taken the relaxation's first steps. No distortion of lower symmetry was looked for, except any that an order of spins or orbitals brings, so the crystal may be unstable against one.", "Through its 5 O, Li shares edges with 1 Li and 2 V, and corners with 5 P. Through its 6 O, V shares edges with 2 Li and 1 V, and corners with 6 P. Through its 4 O, P1 shares corners with 3 Li, 3 V and 1 P (P–O–P 135°). Through its 4 O, P2 shares corners with 2 Li, 3 V and 1 P (P–O–P 135°).", "No other structure of this formula was found to lie lower.", "Occupations of the d shells' natural orbitals, out of 1 for each spin, with U = 1 eV on V: V, majority 0.99 × 3, 0.13, 0.12 and minority 0.11, 0.10, 0.03 × 3.", "The band gap is indirect, from the zone-boundary point k = (0, 0, 0.5) to Γ. The least direct gap lies at Γ. Here k is in the reciprocal axes of the conventional cell."]}, "run_times": {"relaxation_and_ground_state": ["The learned potential PET-OMat, first guess at the structure, which DFT may not use (24 atoms): 11 s on 4 vCPUs (AMD EPYC).", "r²SCAN+U single point, 25 runs (spin-polarised): from 10 s (24 atoms, 48 k-points, light settings) to 60 s (24 atoms, 180 k-points) on 16 vCPUs (Intel Xeon), summing to 8.0 min.", "r²SCAN+U single point (24 atoms, 36 k-points, light settings): 23 s on 4 vCPUs (Intel Xeon).", "r²SCAN+U relaxation, 3 runs (24 atoms, spin-polarised): from 32 s (3×3×3 k-mesh, 11 steps) to 42 s (36 k-points, 7 steps) on 16 vCPUs (Intel Xeon), summing to 1.9 min.", "r²SCAN+U single point with band energies, 2 runs (24 atoms, 180 k-points, spin-polarised): 81 s (bands at 51 k-points) and 1.9 min (bands at 155 k-points) on 16 vCPUs (Intel Xeon).", "Together these used 3.5 vCPU-hours."]}}